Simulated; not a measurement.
{"material": "amorphous As₁₈Sb₁₁Sn₈Se₆₃", "nominal_atomic_percent": {"As": 18.0, "Sb": 11.0, "Se": 63.0, "Sn": 8.0}, "how_its_cells_were_made": "A learned potential (a NEP) cooled 6 melts of about 100 atoms (starting temperature 1200 K) at 0.7 K/ps, under 0.3 GPa, and another, PET-MAD, annealed them. VASP, in r²SCAN+rVV10 without spin, then relaxed each glass's atoms and volume at 0 K. The melts were cooled under a load, which was chosen to bring six trial glasses near their measured densities. So fast a quench leaves more disorder than a real glass has, and the composition may really crystallise or unmix.", "cell": "Number 3 of 6. One cell's values scatter about the glass's.", "atoms_in_the_cell": {"As": 17, "Sb": 11, "Se": 61, "Sn": 8}, "structure": {"method": "A learned potential's quench, last relaxed in r²SCAN+rVV10 by our DFT code.", "cubic_cell_side_angstrom": 14.268, "positions_angstrom": {"As": [[5.74, 8.16, 8.66], [1.91, 2.32, 9.2], [3.79, 3.52, 6.61], [11.46, 8.51, 5.09], [0.46, 10.28, 10.91], [4.91, 0.16, 13.08], [12.41, 1.46, 14.24], [5.11, 11.39, 1.08], [6.73, 6.21, 14.23], [3.69, 6.33, 12.77], [2.91, 13.34, 10.19], [11.65, 11.38, 3.25], [0.9, 9.82, 2.71], [10.85, 0.82, 4.07], [9.1, 11.7, 12.95], [14.03, 13.91, 2.68], [9.49, 1.19, 7.41]], "Sb": [[0.63, 5.25, 6.72], [0.6, 5.59, 10.98], [7.83, 5.52, 9.84], [9.0, 12.83, 9.95], [5.58, 0.02, 3.06], [5.26, 10.49, 4.78], [11.09, 5.21, 14.18], [8.33, 3.59, 4.2], [5.6, 14.09, 6.83], [5.49, 6.93, 3.53], [11.26, 9.0, 13.31]], "Se": [[10.24, 2.87, 11.64], [0.42, 7.89, 6.99], [13.47, 4.72, 13.04], [4.59, 2.26, 14.25], [12.98, 8.42, 10.75], [1.37, 7.5, 2.96], [1.81, 2.09, 6.77], [7.48, 7.39, 1.93], [8.65, 3.46, 6.86], [2.95, 9.5, 5.66], [6.94, 12.07, 2.52], [4.47, 5.64, 0.67], [1.95, 0.38, 2.07], [4.12, 9.72, 2.5], [7.59, 12.37, 6.49], [10.19, 1.97, 0.98], [13.36, 12.0, 11.89], [2.89, 5.43, 5.46], [6.15, 5.89, 7.89], [9.64, 0.03, 2.1], [11.24, 2.29, 8.69], [13.38, 5.33, 4.63], [0.98, 1.01, 12.49], [6.69, 11.39, 12.33], [6.8, 8.39, 5.23], [13.28, 10.17, 4.61], [14.03, 10.12, 0.73], [1.29, 4.08, 1.84], [11.4, 5.7, 8.47], [6.22, 4.01, 11.27], [10.81, 9.5, 7.15], [3.07, 11.7, 11.86], [7.92, 4.24, 0.71], [9.85, 6.82, 12.64], [3.5, 8.17, 9.65], [7.24, 0.78, 4.86], [9.67, 5.86, 4.37], [9.53, 10.29, 0.57], [9.9, 9.78, 3.78], [1.76, 7.68, 13.29], [3.92, 13.46, 4.88], [11.43, 13.0, 5.07], [10.02, 10.18, 11.33], [6.01, 9.77, 13.85], [7.32, 0.35, 13.26], [5.88, 4.37, 4.06], [11.15, 0.74, 12.17], [12.98, 1.72, 3.19], [3.47, 4.16, 8.93], [0.49, 11.1, 8.65], [12.7, 13.47, 0.63], [14.07, 3.42, 9.73], [12.36, 2.38, 6.62], [2.58, 4.26, 12.11], [11.17, 12.86, 8.62], [4.62, 0.73, 10.76], [4.44, 12.09, 8.67], [7.8, 11.07, 8.42], [7.1, 7.88, 10.63], [12.21, 7.02, 1.43], [7.85, 0.8, 9.11]], "Sn": [[1.15, 12.72, 13.67], [12.97, 0.04, 10.01], [2.01, 2.27, 0.16], [12.51, 7.98, 8.29], [0.4, 6.31, 0.81], [7.85, 2.82, 12.83], [2.82, 10.12, 8.1], [11.3, 4.76, 6.05]]}}, "density": {"method": "The volume that VASP's r²SCAN+rVV10 gave after the learned potential's quench.", "known_error": "It was about 4% under the measured density in 32 chalcogenide glasses and films.", "g_per_cm3": 4.79}, "thermal_conductivity": {"method": "Calculated by the harmonic theory of Allen and Feldman, in r²SCAN+rVV10 without spin, by our plane-wave PAW DFT code. That relaxed the cell's atoms again at its volume, to 0.003 eV/Å, and found its force constants by perturbation theory, at 300 eV and Γ. They were interpolated to 4×4×4 wavevectors, with the long-ranged forces of the Born charges. A mode's diffusivity sums its couplings to the others by the heat flux, and we gave that sum's delta function a Gaussian's standard deviation of 0.36 meV, which is four spacings of the lower half of the modes. The modes have Bose–Einstein statistics, and the structure is frozen at every temperature. Anharmonicity, the long free paths of sound waves, any electrons' heat and a film's interfaces are left out.", "known_error": "It usually reads low, and it failed its check on changes. For about 35 chalcogenide glasses and films at room temperature, it gave a median of about 0.75 of the measured value, and 0.6 to 1.15 for eight in ten. Most bulk selenides read about 0.7, as did Ge₂Sb₂Te₅, the best-measured film, while one laboratory's films and two Te-rich glasses mostly read high. It followed the changes among bulk Ge–Ga–Se glasses, but among like tellurides it did worse than assuming none. Other temperatures are unchecked, and many such glasses soften or crystallise below 600 K.", "at_300_k_w_per_m_k": 0.14, "along_x_y_and_z_at_300_k_w_per_m_k": [0.138, 0.148, 0.134], "by_temperature_w_per_m_k": {"100 K": 0.126, "150 K": 0.134, "200 K": 0.137, "250 K": 0.139, "300 K": 0.14, "400 K": 0.141, "500 K": 0.141, "600 K": 0.141}}, "run_times": ["r²SCAN+rVV10 relaxation, perturbation theory with a field and Allen–Feldman sums in our DFT code (97 atoms): 956 s on 16 vCPUs (AMD EPYC)."]}